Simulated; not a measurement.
{"formula": "TiPtCu2Zn", "space_group": "P2_1/m", "property": "Bader charges", "method": {"name": "r²SCAN, with Bader's analysis of the density", "program": "our DFT code", "known_error": "In our tests on over 100 crystals, our DFT code's and VASP's mean charges of an element differed by 0.01 e in the median, and by about 0.3 e at most, in perchlorates, where our DFT code's match a calculation with all the electrons."}, "notes": ["Sites are numbered by element in the order of the structure's list, and are given only where an element's atoms differ by 0.05 e or more.", "A Bader charge is not an oxidation state: in a salt it's usually smaller, and in an alloy it also counts how the atoms share the space.", "Our own script averages the atoms' charges, and gives any maximum of the density on a bond between two like atoms of a non-metal or metalloid to those atoms.", "Electrons between the atoms, as in an electride, count as an atom's unless the density has a maximum there.", "The values leave out spin–orbit coupling."], "structure": {"cell": {"a": 4.663, "b": 4.407, "c": 6.989, "beta": 109.28}, "sites": [["Ti", "2e", 0.2376, 0.25, 0.2087], ["Pt", "2e", 0.0689, 0.25, 0.8025], ["Cu", "2e", 0.4583, 0.25, 0.6005], ["Cu", "2e", 0.8381, 0.25, 0.4059], ["Zn", "2e", 0.6524, 0.25, 0.9983]], "relaxed_in": "r²SCAN", "starting_structure": "a calculated one from the Alexandria database"}, "values": {"mean_charges_e": {"Ti": 1.47, "Pt": -1.29, "Cu": -0.16, "Zn": 0.13}, "charges_of_unlike_sites_e": {"Cu1": -0.24, "Cu2": -0.07}, "mean_basin_volumes_Å3": {"Ti": 9.6, "Pt": 20.2, "Cu": 12.9, "Zn": 12.2}}, "ground_state": {"method": "r²SCAN", "program": "our DFT code", "energy_above_hull_meV_per_atom": 84, "magnetic_order": "none"}, "run_times": {"this_property": ["Our DFT code, r²SCAN single point with Bader charges (10 atoms, 648 k-points): 19 s on 16 vCPUs (AMD EPYC)."]}}